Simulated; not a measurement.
{"formula": "Ca3LaAl8", "space_group": "P3m1", "property": "orbital make-up of the electronic states", "method": {"name": "r²SCAN, with Löwdin's projections of the states", "program": "our DFT code", "known_error": "In our tests on 61 crystals, our DFT code and VASP agreed within 0.05 eV on a centre and 1 point on a share nine times in ten, but another choice of orbitals often changes a share by 10 to 60% of itself, and typically moves a centre by 0.1 eV, or by 0.3 for an early metal's d and 0.7 for a metal's p."}, "notes": ["Our DFT code projects the states on free atoms' orbitals, made orthogonal by Löwdin's method, and our own script averages over energy, so counts and shares are approximate.", "A shell's centre is the mean energy of the middle 80% of its filled states, over all its element's atoms, and its marks are the means around their 10% and 90% points. Its count includes its share of the bonds, so a formally empty shell has one too.", "Energies are from the Fermi level, and states are counted down to −12 eV, or −17 for La 5d and Al 3p. A shell may have gaps between its marks, so its centre is a mean and needn't be a level. Weight in a distant band can pull a mark far out, and the centre too.", "Densities of states are of both spins, and are converged to about 5%, except beside narrow peaks and in dips. Those at the Fermi level are averaged over about 0.1 eV, so beside a steep edge they take in its tail.", "The rest of the states lies in shells that aren't named, such as most elements' outer s, or in no orbital, as between the atoms. Most metals' empty p shells aren't projected on, so their neighbours' counts and shares take in part of that weight.", "The empty d shell of Ca is projected on for the shares, and not for the counts.", "The d shells of Ca and La are wide enough to take in part of the neighbours' states, so their weight in the filled states and at the Fermi level can be too high.", "The f shell of La is empty in the free atom, so its count is mixed in from other states, and its weight in the filled states and at the Fermi level depends much on the projection."], "caution": "The crystal's structure or ground state is in some doubt; see the notes after the results.", "structure": {"cell": {"a": 5.675, "c": 9.285}, "sites": [["Ca", "1a", 0, 0, 0], ["Ca", "1a", 0, 0, 0.3647], ["Ca", "1b", "1/3", "2/3", 0.497], ["La", "1b", "1/3", "2/3", 0.8638], ["Al", "1c", "2/3", "1/3", 0.4255], ["Al", "1c", "2/3", "1/3", 0.9309], ["Al", "3d", 0.4973, 0.5027, 0.1821], ["Al", "3d", 0.836, 0.164, 0.6796]], "relaxed_in": "r²SCAN", "starting_structure": "a calculated one from the Alexandria database"}, "values": {"filled_shells": {"La 5d": {"electrons_per_atom": 2.6, "centre_eV": -2.02, "lower_mark_eV": -5.4, "upper_mark_eV": -0.3}, "La 4f": {"electrons_per_atom": 0.2, "centre_eV": -1.29, "lower_mark_eV": -3.8, "upper_mark_eV": -0.2}, "Al 3p": {"electrons_per_atom": 2.4, "centre_eV": -2.84, "lower_mark_eV": -6.7, "upper_mark_eV": -0.6}}, "states_at_the_fermi_level_per_eV_per_atom": 0.48, "mean_states_per_eV_per_atom_in_ranges_from_the_fermi_level": {"−1.5 to 0 eV": 0.49, "−0.3 to 0 eV": 0.49, "0 to 0.3 eV": 0.5, "0 to 1.5 eV": 0.44}, "shares_at_the_fermi_level_percent": {"Al 3p": 46, "Ca 3d": 23, "La 5d": 14, "La 4f": 2, "the rest": 16}, "states_at_the_fermi_level_per_eV_per_atom_of_its_element": {"Ca 3d": 0.44, "La 5d": 0.8, "La 4f": 0.087, "Al 3p": 0.33}}, "ground_state": {"method": "r²SCAN", "program": "our DFT code", "energy_above_hull_meV_per_atom": 20, "magnetic_order": "none"}, "notes_on_the_results": {"notes": ["Within 1.5 eV of the Fermi level the density of states, per eV and atom and averaged over about 0.1 eV, is highest (0.67) at the upper end of that range. Within 1.5 eV of the Fermi level it is lowest (0.30) at +1.00 eV.", "The remaining notes are on the crystal's structure and ground state.", "Another structure of this formula, one built by analogy with a form of Ca₃GdAl₈, in space group R3m, lies 16 meV per atom below the crystal."]}, "run_times": {"this_property": ["Our DFT code, r²SCAN single point with density of states, 2 runs (12 atoms, 196 k-points, 1,372-point k-mesh for the density of states): 27 s each on 16 vCPUs (AMD EPYC).", "Of these, the runs added for the analysis of the shells (methods run: r²SCAN) used 7.2 vCPU-minutes.", "Of these, the runs added for the analysis of the Fermi level (methods run: r²SCAN) used 7.2 vCPU-minutes.", "A calculation may also rest on runs that weren't added for it."]}}